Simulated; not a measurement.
{"film": "amorphous InGaZnO₄", "defect": "an oxygen vacancy", "method": "Plane-wave PAW DFT in VASP 6.6.1, with the potentials In_d, Ga_d_GW, Zn, O and H, at 450 eV, in a periodic amorphous cell of about 72 metal atoms, made self-consistent at the one k-point (¼, ¼, ¼). Each run begins with a rough one in PBEsol, which in a charged cell gives a BRMIX warning, as it starts from neutral atoms. Every run is a single point at a structure that r²SCAN relaxed in our DFT code, in a cell that a learned potential had quenched. A defect's structure is a minimum from a search about one site. It needn't be the lowest there, nor its charge the stable one. The cell has one defect for about 100 O, and a uniform background cancels any charge. Its O are matched to the perfect film's by the least movement, which also names any vacant site, and a distance from the defect is from the nearest of that site and its H. The O K edge is the absorption of X-rays by one O's 1s electron, in the dipole approximation, as the mean of three polarisations. The cell is made self-consistent, without spin, with a whole 1s electron or half of one taken from that O and from the cell, in the meta-GGA r²SCAN or LAK. With that density held, the empty levels are found at four special k-points. A line's energy is its level, plus the cost in total energy of the whole hole in the same functional, plus one constant for each method, which puts crystalline ZnO's highest peak at 537.6 eV, the median of seven published spectra, which span 1.1 eV. Lines are Gaussians, 1 eV wide at half height, and there are no vibrations or excitations of a second electron. Everything is for 528 to 548 eV. The edge is where the cross-section first reaches 0.25 Mb, the mean energy is weighted by it, and a peak is a maximum that stands out by 3% of the highest. An initial-state shift is the depth of r²SCAN's 1s level with no hole, less the mean in the perfect cell. For that, the levels of the half of the atoms that lie furthest from the defect are aligned with the perfect cell's. The O is the hydroxyl's, or at a vacancy the one within 4 Å whose level the vacancy changes most, up or down. It's compared with the O at the same site of the perfect film. A film's spectrum would be the mean over all its O. The initial-state shifts aren't corrected for the charged defect's periodic images or background. In, Ga and Zn count as bonded to O within 2.65, 2.35 and 2.5 Å, and to H within 2.45, 2.2 and 2.25, and H to O within 1.3.", "film's_making": "The film is modelled by 8 cubic, periodic and stoichiometric cells of 168 atoms, with no surface and no hydrogen of their own. A learned potential cooled each from a melt, at 10 K/ps from 1,900 to 700 K, at no pressure. r²SCAN relaxed the cells to zero pressure, though a cube keeps a shear stress of about 1 GPa, and aged them: it put a vacancy (neutral, and +2) or a proton at each O, or a hydride beside each metal atom, relaxed, undid that and relaxed again, and kept any form that was over 0.04 eV lower with no O–O or metal–metal bond. A wider search can still find lower ones. A sputtered or ALD film isn't made so, and its structure may differ.", "known_errors": "At three sites in r²SCAN with a whole hole, a 3×3×3 mesh in place of the four k-points changed the cross-section by 1% on average, and moved the edge and peaks by at most 0.1 eV, though a faint peak can come or go. No larger cell was tried, and no second code has repeated a spectrum.", "lab_check": "Six measured peaks of crystalline β-Ga₂O₃, In₂O₃ and Mg(OH)₂ were compared with our nearest ones. On the scale that we had fixed beforehand, from the highest peaks of ZnO and MgO, r²SCAN's with a whole hole were 1.0 eV off on average, or 30% of the peaks' spacing, which misses our bar of 15%. That matched different peaks of MgO, so after seeing the spectra we set the scale here on ZnO alone. On it the miss is 0.5 eV (15%) with a whole hole in either functional, which is no fresh test. Half a hole does as well on the oxides, but gives no separate first peak in the hydroxide. The heights weren't checked, and we found no measured spectrum of a film like these or of a defect.", "series": "O K edges: oxygen vacancies in amorphous InGaZnO₄", "cell": {"name": "cell 6, site 92, from a later search", "atoms_with_no_defect": "In24 Ga24 Zn24 O96", "side_Å": 12.75, "film's_density_g/cm³": 5.84}, "charge": "+2", "metals_about_the_vacant_site_in_the_perfect_film": "InGaZn2", "atoms_within_4_Å_of_the_defect_or_described_below,_by_their_numbers_in_this_cell,_xyz_in_Å": "the vacant site: 0.00 0.00 0.00; Zn 53: 0.63 1.03 -1.87; O 90: -0.56 -2.32 0.12; Zn 64: -0.49 1.93 1.38; Ga 31: 1.12 -2.02 0.94; O 114: -2.17 0.91 0.84; In 6: -2.32 -1.10 0.08; O 102: 0.84 -0.80 2.30; O 109: 0.42 2.48 -0.58; O 135: 0.45 -0.83 -2.44; O 100: 1.56 1.76 1.73; O 161: -2.51 -0.94 -1.93; O 103: 2.78 -1.77 0.23; Ga 30: 2.02 2.83 0.32; Ga 38: -1.15 -1.57 -2.97; Ga 42: 2.23 0.38 2.79; O 140: 2.60 0.57 -2.42; O 120: -0.75 1.84 -3.14; Zn 50: 3.56 -0.68 -1.29; O 89: -2.96 -1.56 1.99; Zn 60: -0.06 -3.71 -1.27; O 153: -1.16 1.32 3.55", "about_this_form": ["A wider search in r²SCAN has since found a lower form at this site and charge."], "O": "atom 109", "is": "the most changed O within 4 Å", "neighbours_(and_how_many_O_each_metal_has)": "Ga at 1.87 Å (4 O), Zn at 1.95 Å (4 O), Zn at 2.24 Å (5 O), In at 2.26 Å (6 O)", "from_the_defect_Å": 2.58, "in_the_perfect_film": "Ga at 1.85 Å (4 O), Zn at 2.07 Å (5 O), Zn at 2.12 Å (5 O), In at 2.18 Å (6 O)", "moved_from_there_Å": 0.18, "initial-state_shift_in_r²SCAN_eV": 0.54, "of_which_the_change_from_the_perfect_film_eV": 0.4, "absorption_in_the_perfect_film": {"cross-section_in_Mb_at_every_0.5_eV_from_528_eV": {"r²SCAN, whole hole": "0.00 0.00 0.00 0.00 0.00 0.00 0.02 0.05 0.12 0.22 0.41 0.77 1.13 1.26 1.20 1.01 0.90 0.86 0.75 0.65 0.68 0.78 0.80 0.71 0.57 0.48 0.46 0.47 0.45 0.41 0.41 0.44 0.42 0.37 0.31 0.27 0.25 0.25 0.26 0.25 0.28", "r²SCAN, half a hole": "0.00 0.00 0.00 0.00 0.00 0.01 0.05 0.09 0.13 0.21 0.39 0.68 0.90 1.07 1.15 1.14 1.15 1.06 0.90 0.81 0.84 0.94 1.08 1.00 0.75 0.64 0.63 0.60 0.55 0.52 0.56 0.57 0.53 0.45 0.37 0.32 0.30 0.29 0.28 0.30 0.35", "LAK, whole hole": "0.00 0.00 0.00 0.00 0.00 0.00 0.02 0.06 0.13 0.23 0.43 0.79 1.14 1.26 1.17 1.00 0.91 0.82 0.68 0.61 0.65 0.75 0.75 0.65 0.53 0.47 0.46 0.46 0.44 0.40 0.39 0.42 0.40 0.36 0.31 0.27 0.25 0.25 0.25 0.25 0.29"}, "peaks_in_eV_(and_Mb)": {"r²SCAN, whole hole": "534.6 (1.26), 538.8 (0.81), 543.5 (0.44)", "r²SCAN, half a hole": "535.8 (1.16), 539.1 (1.09), 543.3 (0.58)", "LAK, whole hole": "534.5 (1.26), 538.7 (0.76)"}, "edge_eV": {"r²SCAN, whole hole": 532.61, "r²SCAN, half a hole": 532.66, "LAK, whole hole": 532.57}, "mean_energy_eV": {"r²SCAN, whole hole": 538.43, "r²SCAN, half a hole": 538.79, "LAK, whole hole": 538.39}}, "absorption_with_the_defect": {"cross-section_in_Mb_at_every_0.5_eV_from_528_eV": {"r²SCAN, whole hole": "0.00 0.00 0.00 0.00 0.00 0.00 0.02 0.06 0.16 0.31 0.58 1.05 1.43 1.34 1.07 0.89 0.79 0.76 0.72 0.65 0.64 0.66 0.63 0.61 0.55 0.45 0.37 0.31 0.30 0.30 0.33 0.39 0.44 0.43 0.44 0.43 0.36 0.31 0.30 0.28 0.31", "r²SCAN, half a hole": "0.00 0.00 0.00 0.00 0.00 0.01 0.04 0.10 0.17 0.29 0.53 0.94 1.20 1.17 1.16 1.17 1.08 1.00 0.93 0.88 0.87 0.80 0.80 0.86 0.75 0.57 0.45 0.39 0.37 0.37 0.42 0.47 0.48 0.53 0.54 0.47 0.40 0.35 0.32 0.34 0.39", "LAK, whole hole": "0.00 0.00 0.00 0.00 0.00 0.00 0.03 0.08 0.20 0.36 0.66 1.10 1.36 1.23 1.00 0.88 0.79 0.76 0.70 0.61 0.60 0.62 0.59 0.56 0.51 0.43 0.35 0.30 0.29 0.30 0.32 0.38 0.41 0.41 0.43 0.41 0.35 0.31 0.29 0.28 0.32"}, "peaks_in_eV_(and_Mb)": {"r²SCAN, whole hole": "534.1 (1.45), 545.1 (0.45)", "r²SCAN, half a hole": "534.1 (1.21), 539.4 (0.86), 544.8 (0.55)", "LAK, whole hole": "534.0 (1.36), 545.1 (0.43)"}, "edge_eV": {"r²SCAN, whole hole": 532.33, "r²SCAN, half a hole": 532.37, "LAK, whole hole": 532.18}, "mean_energy_eV": {"r²SCAN, whole hole": 538.35, "r²SCAN, half a hole": 538.62, "LAK, whole hole": 538.27}}, "change_from_the_perfect_film_eV": {"edge": {"r²SCAN, whole hole": -0.28, "r²SCAN, half a hole": -0.3, "LAK, whole hole": -0.39}, "mean energy": {"r²SCAN, whole hole": -0.08, "r²SCAN, half a hole": -0.18, "LAK, whole hole": -0.12}}, "run_times": ["r²SCAN ground state, with core levels and field gradients, in VASP, 2 runs (167 to 168 atoms): 497 to 613 s each on 16 vCPUs (AMD EPYC, Intel Xeon).", "r²SCAN single point with a core hole, and its absorption at that density, in VASP, 2 runs (167 to 168 atoms): 2,524 to 2,614 s each on 16 vCPUs (AMD EPYC).", "r²SCAN single point with half a core hole, and its absorption at that density, in VASP, 2 runs (167 to 168 atoms): 1,617 to 2,675 s each on 16 vCPUs (AMD EPYC, Intel Xeon).", "LAK single point with a core hole, and its absorption at that density, in VASP, 2 runs (167 to 168 atoms): 2,196 to 3,148 s each on 16 vCPUs (AMD EPYC, Intel Xeon).", "LAK ground state, with core levels and field gradients, in VASP, 2 runs (167 to 168 atoms): 636 to 847 s each on 16 vCPUs (AMD EPYC, Intel Xeon)."]}